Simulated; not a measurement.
{"formula": "Rb3InP2", "space_group": "P-1", "property": "electric field gradients and quadrupole couplings", "method": {"name": "r²SCAN+rVV10", "program": "dft", "known_error": "In our tests on 74 crystals, 83 quadrupole couplings of various elements lay typically 10% from the measured ones, and within 25% four times in five, though small ones can be far off."}, "notes": ["The gradients are for atoms at rest. Vzz is the tensor's principal value of largest size. A coupling is the size of eQVzz/h, for the isotope's tabulated quadrupole moment Q (Stone, IAEA, INDC(NDS)-0833, 2021). A site's number counts its element's sites in the structure's order.", "Spin–orbit coupling is left out, which can move the gradients at and beside In. In our tests it moved some heavy elements' by next to nothing, and Bi's in Bi₂Se₃ by over half."], "caution": "Some of these results are doubtful; see the notes after them.", "structure": {"cell": {"a": 9.358, "b": 12.437, "c": 15.808, "alpha": 97.32, "beta": 106.85, "gamma": 106.39}, "sites": [["Rb", "2i", 0.0209, 0.0976, 0.1964], ["Rb", "2i", 0.0206, 0.2654, 0.82], ["Rb", "2i", 0.0786, 0.3938, 0.0918], ["Rb", "2i", 0.1474, 0.5871, 0.4746], ["Rb", "2i", 0.1628, 0.0782, 0.6541], ["Rb", "2i", 0.2149, 0.5856, 0.756], ["Rb", "2i", 0.3171, 0.8798, 0.4819], ["Rb", "2i", 0.3317, 0.7449, 0.119], ["Rb", "2i", 0.3845, 0.8781, 0.9143], ["Rb", "2i", 0.3971, 0.3964, 0.3562], ["Rb", "2i", 0.4171, 0.0628, 0.2513], ["Rb", "2i", 0.4637, 0.4226, 0.8053], ["In", "2i", 0.0762, 0.2314, 0.4422], ["In", "2i", 0.1746, 0.1083, 0.0113], ["In", "2i", 0.4229, 0.3545, 0.0085], ["In", "2i", 0.4384, 0.2827, 0.5788], ["P", "2i", 0.1234, 0.8994, 0.0384], ["P", "2i", 0.1885, 0.8048, 0.6602], ["P", "2i", 0.2303, 0.3778, 0.5906], ["P", "2i", 0.2765, 0.1284, 0.4316], ["P", "2i", 0.2858, 0.5112, 0.9624], ["P", "2i", 0.2937, 0.6588, 0.3129], ["P", "2i", 0.3139, 0.1547, 0.8907], ["P", "2i", 0.3737, 0.2773, 0.1485]], "relaxed_in": "r²SCAN+rVV10", "starting_structure": "a calculated one from the Materials Project"}, "values": {"sites": {"Rb1": {"Vzz_1e21_V_per_m2": 4.76, "asymmetry": 0.97, "isotope": "87Rb", "quadrupole_coupling_size_MHz": 15.3, "highest_NQR_line_MHz": 8.8}, "Rb2": {"Vzz_1e21_V_per_m2": 6.65, "asymmetry": 0.77, "isotope": "87Rb", "quadrupole_coupling_size_MHz": 21.5, "highest_NQR_line_MHz": 11.7}, "Rb3": {"Vzz_1e21_V_per_m2": -4.49, "asymmetry": 0.85, "isotope": "87Rb", "quadrupole_coupling_size_MHz": 14.5, "highest_NQR_line_MHz": 8.06}, "Rb4": {"Vzz_1e21_V_per_m2": 6.27, "asymmetry": 0.48, "isotope": "87Rb", "quadrupole_coupling_size_MHz": 20.2, "highest_NQR_line_MHz": 10.5}, "Rb5": {"Vzz_1e21_V_per_m2": 5.87, "asymmetry": 0.25, "isotope": "87Rb", "quadrupole_coupling_size_MHz": 18.9, "highest_NQR_line_MHz": 9.57}, "Rb6": {"Vzz_1e21_V_per_m2": -6.93, "asymmetry": 0.34, "isotope": "87Rb", "quadrupole_coupling_size_MHz": 22.4, "highest_NQR_line_MHz": 11.4}, "Rb7": {"Vzz_1e21_V_per_m2": 6.63, "asymmetry": 0.48, "isotope": "87Rb", "quadrupole_coupling_size_MHz": 21.4, "highest_NQR_line_MHz": 11.1}, "Rb8": {"Vzz_1e21_V_per_m2": 3.07, "asymmetry": 0.1, "isotope": "87Rb", "quadrupole_coupling_size_MHz": 9.92, "highest_NQR_line_MHz": 4.97}, "Rb9": {"Vzz_1e21_V_per_m2": 6.59, "asymmetry": 0.83, "isotope": "87Rb", "quadrupole_coupling_size_MHz": 21.3, "highest_NQR_line_MHz": 11.8}, "Rb10": {"Vzz_1e21_V_per_m2": 4.16, "asymmetry": 0.64, "isotope": "87Rb", "quadrupole_coupling_size_MHz": 13.4, "highest_NQR_line_MHz": 7.16}, "Rb11": {"Vzz_1e21_V_per_m2": -3.78, "asymmetry": 0.66, "isotope": "87Rb", "quadrupole_coupling_size_MHz": 12.2, "highest_NQR_line_MHz": 6.52}, "Rb12": {"Vzz_1e21_V_per_m2": -5.98, "asymmetry": 0.64, "isotope": "87Rb", "quadrupole_coupling_size_MHz": 19.3, "highest_NQR_line_MHz": 10.3}, "In1": {"Vzz_1e21_V_per_m2": 27.4, "asymmetry": 0.53, "Vzz_axis": "at 90° to its shortest bond (to P)", "isotope": "115In", "quadrupole_coupling_size_MHz": 512, "highest_NQR_line_MHz": 83.4}, "In2": {"Vzz_1e21_V_per_m2": -1.92, "asymmetry": 0.26, "Vzz_axis": "at 40° to its shortest bond (to P)", "isotope": "115In", "quadrupole_coupling_size_MHz": 35.9, "highest_NQR_line_MHz": 5.95}, "In3": {"Vzz_1e21_V_per_m2": 2.9, "asymmetry": 0.38, "Vzz_axis": "at 78° to its shortest bond (to P)", "isotope": "115In", "quadrupole_coupling_size_MHz": 54.1, "highest_NQR_line_MHz": 8.91}, "In4": {"Vzz_1e21_V_per_m2": 25.9, "asymmetry": 0.52, "Vzz_axis": "at 89° to its shortest bond (to P)", "isotope": "115In", "quadrupole_coupling_size_MHz": 484, "highest_NQR_line_MHz": 78.8}, "P1": {"Vzz_1e21_V_per_m2": 4.39, "asymmetry": 0.98}, "P2": {"Vzz_1e21_V_per_m2": -6.26, "asymmetry": 0.88}, "P3": {"Vzz_1e21_V_per_m2": 2.16, "asymmetry": 0.95}, "P4": {"Vzz_1e21_V_per_m2": 3.79, "asymmetry": 0.87}, "P5": {"Vzz_1e21_V_per_m2": -6.81, "asymmetry": 0.4}, "P6": {"Vzz_1e21_V_per_m2": -7.04, "asymmetry": 0.9}, "P7": {"Vzz_1e21_V_per_m2": -5.8, "asymmetry": 0.25}, "P8": {"Vzz_1e21_V_per_m2": -5.71, "asymmetry": 0.18}}}, "ground_state": {"method": "r²SCAN+rVV10", "program": "dft", "energy_above_hull_meV_per_atom": 5, "magnetic_order": "none"}, "notes_on_the_results": {"notes": ["By Löwdin's projections, In1's p orbital along the axis of Vzz holds 0.61 electrons, and the two across it 0.67 each on average; In3's p orbital along the axis of Vzz holds 0.65 electrons, and the two across it 0.63 each on average; In4's p orbital along the axis of Vzz holds 0.61 electrons, and the two across it 0.66 each on average. These counts move charge from anions to cations, so they compare only between sites with like neighbours, and to about 0.03 electron. In our tests an imbalance of under 0.2 electron followed the gradient poorly.", "Where the asymmetry is near 1, Vzz's sign and axis say little.", "The remaining notes are on the crystal's structure and ground state.", "The crystal lies 5 meV per atom above another structure of this formula, one built by analogy with a form of K₃InP₂, in space group Ibam.", "At its size, the gap in r²SCAN+rVV10 is typically 20 to 40% too narrow, by our tests, and can be under half the real one."]}, "run_times": {"this_property": ["r²SCAN+rVV10 single point with electric field gradients (48 atoms, 24 k-points): 61 s on 16 vCPUs (AMD EPYC).", "r²SCAN+rVV10 single point (48 atoms, 24 k-points): 1.8 min on 16 vCPUs (AMD EPYC).", "Together these used 44 vCPU-minutes."]}}